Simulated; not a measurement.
{"formula": "ZnRh2Se4", "space_group": "Fd-3m", "property": "point defect", "of": {"defect": "interstitial Se"}, "method": {"name": "r²SCAN supercell at one k-point, searched from several starting structures in PBEsol, corrected for its size, and set against HSE06's band edges", "program": "VASP 6.6.1, with our DFT code for the band edges and the permittivity, and pydefect 0.10.1 for the correction"}, "notes": ["Charges from 0 to −2 were calculated, in a supercell of 56 atoms whose images lie 10.5 Å apart. There, at one mean-value k-point, away from Γ, VASP relaxed nine defect structures with PBEsol, and then, with r²SCAN, the best at each charge that the defect held. A relaxation stops, often at its first step in the second functional, once it is predicted to gain under 4 meV more in the first or 8 meV in the second, and that gain is counted. One that runs out of steps may have up to 50 meV left. The size correction (after Kumagai and Oba) uses a static permittivity of 15.4."], "caution": "Some of these results are doubtful; see the notes after them.", "structure": {"origin_choice": 2, "cell": {"a": 10.454}, "sites": [["Zn", "8a", 0.125, 0.125, 0.125], ["Rh", "16d", 0.5, 0.5, 0.5], ["Se", "32e", 0.2623, 0.2623, 0.2623]], "relaxed_in": "r²SCAN", "starting_structure": "a calculated one, made by putting other elements into a structure from the Materials Project or the Crystallography Open Database and relaxing it with the learned potential PET-OMat"}, "values": {"host_band_gap_eV": 1.33, "stable_charges": [0], "further_charges_may_be_stable": true, "transition_levels": [], "formation_energy_with_fermi_level_at_valence_band_top_eV": {"0": 2.65, "-1": 4.86}, "formation_energy_with_fermi_level_in_mid_gap_eV": 2.65, "growth_for_these_energies": {"favours_the_defect": "most", "chemical_potentials_from_elements_at_0_K_eV": {"Se": -0.54}, "in_equilibrium_with": ["solid Rh₂Se₃ from the Materials Project", "solid RhSe₂ from the Materials Project"]}, "opposite_growth": {"chemical_potentials_from_elements_at_0_K_eV": {"Se": -0.76}, "in_equilibrium_with": ["solid Rh₂Se₃ from the Materials Project", "solid Rh₃Se₄ (structure by analogy)"], "adds_to_formation_energy_eV": 0.22}}, "ground_state": {"method": "r²SCAN", "program": "our DFT code", "energy_above_hull_meV_per_atom": 5, "magnetic_order": "none"}, "notes_on_the_results": {"notes": ["Aligned by the mean electrostatic potential, HSE06's valence-band top lies 0.40 eV below r²SCAN's, and its conduction-band bottom 0.28 eV above r²SCAN's, whose gap is 0.65 eV with the supercell's settings. Unless it is said below, a deep level stays put while those edges move, so its depth changes by that edge's shift.", "The defect is neutral at every Fermi level, with no level in the gap.", "At a charge of 0, it has 1 Se at 2.25 Å, 1 Rh at 2.38 Å and 1 Zn at 2.51 Å, and one Se atom has moved 1.1 Å away from it.", "These energies put the crystal 5 meV per atom above its competing phases of other formulas, which is within the functional's error, so it is taken as level with them, which narrows the chemical potentials' range or fixes them. From its element at 0 K, whatever else that would form, it costs 0.54 eV less.", "No run was made at a positive charge, since the search stops where PBEsol shows no level of the defect's own for more holes, so such a state isn't ruled out.", "With the Fermi level at the valence-band top, the formation energy is 6.51 eV at a charge of −2. By these runs that charge is never stable, and in a larger cell the defect may not keep it.", "At a charge of −1, where it isn't stable, the last carriers may be the band's own, which only so small a cell holds near the defect. Only its likeliest places were calculated, so a lower one may have been missed. Only the nearest neighbours are listed, so longer bonds may be left out.", "The remaining notes are on the crystal's structure and ground state.", "At its size, the gap in r²SCAN is typically 20 to 40% too narrow, by our tests, and can be under half the real one."], "on_the_method": {"known_error": "This sort of defect wasn't checked systematically, but donors' levels deeper than 0.1 eV were 0.4 eV from measured ones on average, and anion vacancies' 0.6 eV; formation energies were 0.5 eV off for Schottky and Frenkel pairs, nearly all in halides, and a like calculation of neutral oxygen vacancies was 0.8 eV off."}}, "run_times": {"this_property": ["Our DFT code, r²SCAN single point (14 atoms, 3×3×3 k-mesh): 6 s on 4 vCPUs (AMD EPYC).", "Our DFT code, HSE06 single point with band energies (14 atoms, 4×4×4 k-mesh, bands at 3 k-points): 89 s on 16 vCPUs (AMD EPYC).", "Our DFT code, r²SCAN single point with band energies (14 atoms, 4×4×4 k-mesh, bands at 4 k-points): 9 s on 4 vCPUs (Intel Xeon).", "Our DFT code, r²SCAN DFPT Γ-point phonons, permittivity and Born charges with their ground state (14 atoms, 5×5×5 k-mesh, further k-points of its own for the field's response): 72 s on 16 vCPUs (AMD EPYC).", "pydefect, finite-size charge corrections, 6 runs: 2 s each on 4 vCPUs (AMD EPYC), summing to 12 s.", "Its runs, timed or not, include those on the perfect crystal, and any on an element, but not those behind its hull of competing phases."]}}